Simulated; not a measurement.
{"formula": "Mg2CdTe3", "space_group": "Cc", "property": "point defect", "of": {"defect": "interstitial Mg"}, "method": {"name": "r²SCAN+rVV10 supercell at one k-point, searched from several starting structures in PBEsol, corrected for its size, and set against HSE06's band edges", "program": "VASP 6.6.1, with our DFT code for the band edges and the permittivity, and pydefect 0.10.1 for the correction", "known_error": "This sort of defect wasn't checked systematically, but donors' levels deeper than 0.1 eV were 0.4 eV from measured ones on average, and anion vacancies' 0.6 eV; formation energies were 0.5 eV off for Schottky and Frenkel pairs, nearly all in halides, and a like calculation of neutral oxygen vacancies was 0.8 eV off."}, "notes": ["Charges from +2 to −2 were calculated, in a supercell of 48 atoms whose images lie 12.1 Å apart. There, at one mean-value k-point, away from Γ, VASP relaxed eleven defect structures with PBEsol, and then, with r²SCAN+rVV10, the best at each charge that the defect held. A relaxation stops, often at its first step in the second functional, once it is predicted to gain under 4 meV more in the first or 8 meV in the second, and that gain is counted. One that runs out of steps may have up to 50 meV left. The size correction (after Kumagai and Oba) uses a static permittivity of 8.1 to 8.2 by axis.", "The remaining notes are on the crystal's structure and ground state.", "The gap in r²SCAN+rVV10 is typically 20 to 30% too narrow, by our tests.", "With spin–orbit coupling a gap in r²SCAN+rVV10 is usually too narrow, so it needn't be nearer the real one than the gap without."], "caution": "Some of these results are doubtful; see the notes after them.", "values": {"host_band_gap_eV": 2.71, "stable_charges": [2, 1], "further_charges_may_be_stable": true, "transition_levels": [{"charges": "+2/+1", "above_valence_band_eV": null, "below_conduction_band_eV": null}], "formation_energy_with_fermi_level_at_valence_band_top_eV": {"+2": -1.33, "+1": null}, "formation_energy_with_fermi_level_in_mid_gap_eV": 1.38, "growth_for_these_energies": {"favours_the_defect": "most", "chemical_potentials_from_elements_at_0_K_eV": {"Mg": -1.02}, "in_equilibrium_with": ["elemental Cd", "solid MgTe from the Materials Project"]}, "opposite_growth": {"chemical_potentials_from_elements_at_0_K_eV": {"Mg": -1.97}, "in_equilibrium_with": ["solid CdTe from the Materials Project", "solid MgTe₂ from the Materials Project"], "adds_to_formation_energy_eV": 0.95}, "unpaired_electrons": {"+2": 0, "+1": 1}}, "structure": {"cell": {"a": 7.914, "b": 13.713, "c": 7.921, "beta": 109.45}, "sites": [["Mg", "4a", 0, 0.0831, 0], ["Mg", "4a", 0.0017, 0.2495, 0.5001], ["Cd", "4a", 0.0016, 0.4161, 1.0007], ["Te", "4a", 0.3733, 0.0853, 0.122], ["Te", "4a", 0.3748, 0.2524, 0.6272], ["Te", "4a", 0.3806, 0.4166, 0.1272]], "relaxed_in": "r²SCAN+rVV10", "starting_structure": "a calculated one from the Alexandria database"}, "ground_state": {"method": "r²SCAN+rVV10", "program": "our DFT code", "energy_above_hull_meV_per_atom": 2, "magnetic_order": "none"}, "notes_on_the_results": {"notes": ["Aligned by the mean electrostatic potential, HSE06's valence-band top lies 0.26 eV below r²SCAN+rVV10's, and its conduction-band bottom 0.06 eV above r²SCAN+rVV10's, whose gap is 2.39 eV with the supercell's settings. These values leave out spin–orbit coupling, which narrows the ground state's gap by 0.26 eV. Unless it is said below, a deep level stays put while those edges move, so its depth changes by that edge's shift.", "At a charge of +2, it has 4 Te at 2.77 to 2.81 Å and 1 Cd at 3.34 Å. At a charge of −1, with one unpaired electron and 42% of the atoms' spin on one Mg and one Te, it has 3 Te at 2.80 to 2.91 Å, 1 Cd at 3.03 Å and 1 Mg at 3.40 Å, and one Cd atom has moved 2.3 Å away from it. At a charge of +1 the defect has the localised electron. 32% of its orbital is on one Cd, with 47% in all on three Te nearby. The Cd's 4 bonds to Te, of 2.78 to 2.94 Å, lengthen by between 0.04 and 0.30 Å.", "At a charge of −2 it or the atoms near it can rearrange, but the best such structure that was found misses being stable by 0.65 eV where it comes nearest: it has 2 Te at 2.86 Å, 2 Cd at 2.87 to 3.13 Å and 2 Mg at 3.01 to 3.40 Å, and one Cd atom has moved 2.1 Å away from it.", "These energies put the crystal 2 meV per atom above its competing phases of other formulas, which is within the functional's error, so it is taken as level with them, which narrows the chemical potentials' range or fixes them. From its element at 0 K, whatever else that would form, it costs 1.03 eV less.", "The following capture's numbers are only for information, and aren't settled, since the energy of one of its two charges isn't. At a charge of +1 the defect can capture a hole from the valence-band top, which frees 2.04 eV. The atoms then move, by 8.6 amu^½ Å in mass-weighted distance, and give 0.79 eV to phonons, so the emission peaks at 1.25 eV. Of that relaxation, 0.09 eV is the correction for the cell's size, mostly for the ions' polarisation beyond it. The motion and its forces are only those within the cell. By the forces that set off that motion, the phonons' mean energy is 16 meV, and so the Huang–Rhys factor is 48. That makes the band 0.27 eV wide at half its height in the cold, and 0.48 eV at 300 K. The two states' parabolas cross 0.49 eV up, which is the classical barrier to capture without light. Any error in HSE06's gap passes into these energies.", "At a charge of −1 the defect has more electrons than its kind usually holds. The extra electrons may be trapped on the host's atoms beside it, and no run shows whether they would be lower if trapped far away.", "These further numbers aren't settled. A state at a charge of 0 isn't counted, since this method can't put a further, loosely held electron on the same footing as the trapped first one. If it is counted, then by r²SCAN+rVV10's own states, at +2, +1, 0, −1 and −2, without the trapped one, (+2/−1) lies 0.44 eV below the conduction-band bottom, and the metastable (+1/0) lies 0.11 eV below the conduction-band bottom. A carrier in a wide orbital is counted from its band edge there, and moves with it from r²SCAN to HSE06. The energy of so spread an electron depends on the cell. At its one k-point, the perfect crystal's lowest empty level lies 0.60 eV above the conduction-band bottom.", "At a charge of +1 the electron is loosely trapped. In our tests such ones came out up to 1.1 eV deeper than in HSE06, so that charge's energy and levels aren't settled. A charge more negative than 0 would be unusual for this defect, and isn't counted. Whether a charge more negative than +1 is stable isn't known, since that turns on an energy that this method can't give.", "These numbers aren't settled, and are only for information. With the Fermi level at the valence-band top, the formation energy came out at 0.70 eV at a charge of +1, 5.48 eV at −1 and 8.84 eV at −2. A localised carrier's energy is from an orbital of the distorted cell without it, and moves with its band edge from r²SCAN to HSE06. Counted from the valence-band top, the runs put the level (+2/+1) at 2.04 eV and the level (+1/−1) at 2.39 eV.", "With the Fermi level less than 0.67 eV above the valence-band top its energy is below zero, so it would form until it had pushed the Fermi level back.", "Only its likeliest places were calculated, so a lower one may have been missed. At a charge of −1 it has pushed one Cd so far that it may have taken that atom's site, and left that atom as the interstitial. The two may then cost less apart. Only the nearest neighbours are listed, so longer bonds may be left out. HSE06 often makes so wide a gap too narrow, by a few tenths of an eV or, in the widest, by over 2 eV, so levels may lie further from one edge or both than is given, and one just inside the true gap may be missed. The edges' error also passes into the formation energies of charged states, and of those with a shallow or localised carrier."]}, "run_times": {"this_property": ["Our DFT code, r²SCAN single point, 2 runs (12 atoms): 36 s (3×3×3 k-mesh) and 56 s (96 k-points) on 4 vCPUs (Intel Xeon Platinum 8488C).", "Our DFT code, r²SCAN single point with band energies, 3 runs (12 atoms): from 12 s (3×3×3 k-mesh, bands at 5 k-points) to 37 s (3×3×3 k-mesh, bands at 80 k-points) on 4 vCPUs (AMD EPYC), summing to 81 s.", "Our DFT code, HSE06 single point with band energies (12 atoms, 3×3×3 k-mesh, bands at 1 k-point): 86 s on 16 vCPUs (AMD EPYC).", "Our DFT code, r²SCAN DFPT Γ-point phonons, permittivity and Born charges with their ground state (12 atoms, 36 k-points, further k-points of its own for the field's response): 77 s on 16 vCPUs (AMD EPYC).", "pydefect, finite-size charge corrections, 19 runs: 2 to 4 s each on 4 vCPUs (AMD EPYC), summing to 53 s.", "Its runs, timed or not, include those on the perfect crystal, and any on an element, but not those behind its hull of competing phases."]}}